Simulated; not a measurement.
{"property": "capture of carriers at a defect's level", "host": "4H-SiC", "formula": "SiC", "space_group": "P6_3mc", "defect": "Al on a site of Si next to F on a site of C", "symbol": "Al_Si–F_C", "level": "(+2/+1)", "lies_on": "the hexagonal site of Si and the quasi-cubic site of C", "series": ["Capture at the levels of Al_Si–F_C in 4H-SiC", "Capture at the (+2/+1) level of Al_Si in 4H-SiC, alone and with a neighbouring defect", "Capture at the (+2/+1) level of F_C in 4H-SiC, alone and with a neighbouring defect"], "method": "Every value is calculated by DFT, and not measured, in our plane-wave PAW DFT code. Each is under its method's name: the screened hybrid HSE06; DD-r²SCAN, which is r²SCAN with a share of 1/ε∞ = 0.151 of unscreened exact exchange; the middle-range hybrid HISS; or plain r²SCAN, whose gap is too narrow. The cell has 160 sites, on r²SCAN's lattice, with a shifted 2×2×2 k-mesh and smooth cutoffs centred on 510 eV (HSE06 and HISS) and 570 eV (DD-r²SCAN and r²SCAN). Each charge's start came from a search of many sites, shapes and spins in r²SCAN and HSE06, on an earlier build. HSE06 relaxed those starts. To find two states that a downhill path joins, one charge's structure is then given the other charge and relaxed. Each method relaxed both states at those spins, and followed each along the line through the minima, with closed shells kept unpolarised. Lower electronic states were searched for at both minima's structures, and not at the other points. The points take a looser SCF tolerance than the default, which moved a test's energy by under 0.2 meV. Where the carrier leaves its orbital on the defect, the difference of the two curves is extended as a straight line. Levels have Kumagai and Oba's correction (Phys. Rev. B 89, 195205), and count from that method's own band edges. The ions beyond the cell are added, as a second vibration that a point charge displaces, to the relaxation energies, Huang–Rhys factors, light, barriers and cross-sections. Cross-sections follow Alkauskas, Yan and Van de Walle (Phys. Rev. B 90, 075202), on each method's anharmonic curves. All take HSE06's electron–phonon coupling with the bands within 26 meV of the edge, uncorrected for the cell's charge, and a point charge's Sommerfeld factor at HSE06's harmonic mean mass. That analysis is by our own code. There is no spin–orbit coupling, dispersion term, vibrational entropy or narrowing of the gap by vibrations.", "lab_check": {"result": "This kind missed most of the marks that were set before it was compared with measurements. Only its levels passed. The figures are HSE06's, mostly for Si, Ge and GaN, and no gate oxide or silicon nitride was checked.", "levels": "Passed in HSE06 and DD-r²SCAN, and missed in the other two. 55 of 57 were found, and missed by 0.13 eV on average (10% of the gap), and by up to 0.67. DD-r²SCAN's missed by 0.13, HISS's by 0.18 and r²SCAN's by 0.28. Differences within a host missed by 0.14 eV, which is 90% of their mean size, though those over 0.2 eV had the right sign in 93% of pairs. The only three in oxides (Ga₂O₃ and ZnO) were all about 0.4 eV too shallow (34 to 71% of their depth). HSE06's gaps of GaN and AlN are 8% too narrow, and the other hybrids' 5 to 16% too wide. Oxides' gaps may be further off.", "relaxation_energies": "Missed. 20 were too large by 0.17 eV on average (53% of the measured mean), as an offset and not a factor, and the other hybrids' were larger still. In GaN about 0.07 eV of that comes from how the measured ones are defined. Changes within a host were good to 28%, and those over 0.1 eV had the right sign in 96% of pairs. Ten phonon energies were 37% too low, largely as they leave out the ions beyond the cell.", "light": "Missed. All 16 energies were too low, by 0.45 eV on average (17%; DD-r²SCAN's missed by 12% and HISS's by 11%) and by up to 1.3 in ZnO, though changes over 0.2 eV within a host all had the right sign. Ten widths in GaN were within 11% on average, but their order was unreliable.", "cross_sections": "Missed badly. 30 of 44 got a value. The 16 that release under three times their relaxation energy were off by a median factor of 10, and by up to 10⁵. The other 14 were off by a median factor of about 6,000, and by up to 10¹⁰ or more, nearly all too low, as were all 7 at attractive centres.", "barriers": "Missed. The cross-sections' own had a value for only 11, which missed by 0.02 eV on average, or as much as their size. Of the 16 classical barriers on the curves, 8 were under 0.1 eV, and the rest were 0.12 to 2.3 eV. So a high barrier or a small cross-section here doesn't show that the real capture is slow."}, "known_error": "A random sample, of 69 levels of 25 defects, was repeated in HSE06 in a cell about twice as large, at one k-point. In gaps over 2 eV the levels moved by 0.3% of the gap on average, the relaxation energies by 1.5% of their mean and the barriers by 5% of theirs. In narrower gaps those were 1.3%, 7% and 27%, the last mostly in a few cases. Cross-sections typically moved under twofold, but at worst by over 10⁵ (in Ge). By the later, fuller set of those repeats, about one in nine distances between the minima, and one in seven Huang–Rhys factors, moved by 10% or more. Searching 26 crossings in all coordinates changed their barriers by about 20% of their mean, and lowered 5 by over 0.1 eV. In a small cell, VASP's HSE06 repeated 172 sums of the two relaxation energies to 0.3% of their mean in the wider gaps, and to 0.5% in the narrower. In one more it ended in another electronic state, and was 55% higher. A barrier that rests on an extended curve is rough. Searching 61 defects again, with three times the random moves, found a lower state at 7 of their 183 stable charges (4%).", "definitions": "Q is the mass-weighted distance along the straight line from the higher charge's minimum (x = 0) to the lower's (x = 1). A charge's relaxation energy is its energy at the other's structure above its own minimum. Its phonon energy is from the cell's curvature along Q about that minimum, and its Huang–Rhys factor counts the phonons in its relaxation. A barrier on the curves is the least classical energy at which the two states meet, with the carrier at its band's edge. Tunnelling or a crossing off the line can make a real activation energy far lower, and a repulsive centre's field adds to it. Marcus's is (released − λ)²/4λ, for the mean relaxation energy λ, where the two are within twofold. A capture is inverted if it releases more than the final charge's relaxation energy. Light's energies are vertical ones, between the level and that band's edge. They're given where they lie in the gap and both charges keep the carrier on the defect, and don't show that it glows. A width is at half height, for a Gaussian. It takes one vibration along the line for all those in the cell, and so is narrower than they would give wherever soft and stiff ones both take part. A cross-section is for direct capture by many phonons alone, into one final structure, and is the coefficient over √(3kT/m), with the density-of-states mass. It leaves out capture through excited or hydrogen-like states, other vibrations, Auger capture and light, so a real one can be far larger. The carrier is taken to be in its band, though many oxides trap holes by themselves. A host's atom between the sites, with an empty site beside it, has sometimes just swung aside by about 1 Å, with its bonds whole. A small v is a vacancy.", "notes_with_values_in_HSE06_unless_they_name_another_method": ["Some of these results are doubtful; see the notes after them."], "band_gap_eV": {"HSE06": 3.14, "DD-r²SCAN": 3.5, "HISS": 3.68, "r²SCAN": 2.61}, "level_above_valence_band_eV": {"HSE06": 1.6, "DD-r²SCAN": 1.69, "HISS": 2.0, "r²SCAN": 1.13}, "distance_between_the_minima_u½Å": {"HSE06": 3.36, "DD-r²SCAN": 3.59, "HISS": 3.62, "r²SCAN": 3.37}, "longest_move_of_an_atom_Å": {"HSE06": 0.68, "DD-r²SCAN": 0.72, "HISS": 0.74, "r²SCAN": 0.68}, "part_of_each_relaxation_energy_from_ions_beyond_the_cell_eV": 0.09, "states": [{"charge": 2, "net_spin_μB": 0, "structure_in_HSE06": "One F lies on a 4-fold site of C, with 2 Si at 1.87 to 2.34 Å and 1 Al at 2.06 Å. One Al lies on a 4-fold site of Si, with 3 C at 1.92 to 1.93 Å and 1 F at 2.06 Å. Those two atoms are 2.06 Å apart.", "relaxation_energy_eV": {"HSE06": 0.76, "DD-r²SCAN": 0.88, "HISS": 0.92, "r²SCAN": 0.76}, "phonon_energy_meV": {"HSE06": 33, "DD-r²SCAN": 34, "HISS": 35, "r²SCAN": 32}, "Huang_Rhys_factor": {"HSE06": 21.0, "DD-r²SCAN": 24.0, "HISS": 24.0, "r²SCAN": 21.0}}, {"charge": 1, "net_spin_μB": 1, "structure_in_HSE06": "One F lies 0.52 Å from a 4-fold site of C, with 1 Si at 1.76 Å and 1 Al at 1.95 Å. One Al lies on a 4-fold site of Si, with 3 C at 1.93 to 1.95 Å and 1 F at 1.95 Å. Those two atoms are 1.95 Å apart.", "relaxation_energy_eV": {"HSE06": 0.45, "DD-r²SCAN": 0.53, "HISS": 0.52, "r²SCAN": 0.47}, "phonon_energy_meV": {"HSE06": 47, "DD-r²SCAN": 50, "HISS": 49, "r²SCAN": 47}, "Huang_Rhys_factor": {"HSE06": 8.4, "DD-r²SCAN": 9.6, "HISS": 9.4, "r²SCAN": 8.8}}], "electron_capture": {"reaction": "Al_Si–F_C(+2) + e⁻ → Al_Si–F_C(+1)", "centre": "attractive", "energy_released_eV": {"HSE06": 1.54, "DD-r²SCAN": 1.81, "HISS": 1.69, "r²SCAN": 1.48}, "barrier_on_the_curves_eV": {"HSE06": "not found, as the level stops moving", "DD-r²SCAN": "not found, as the level stops moving", "HISS": "not found, as the level stops moving", "r²SCAN": "not found, as the level stops moving"}, "Marcus's_barrier_eV": {"HSE06": 0.36, "DD-r²SCAN": 0.44, "HISS": 0.33, "r²SCAN": 0.3}, "emitted_light_eV": {"HSE06": 1.09, "DD-r²SCAN": 1.28, "HISS": 1.17, "r²SCAN": 1.01}, "absorbed_light_that_frees_the_carrier_eV": {"HSE06": 2.3, "DD-r²SCAN": 2.69, "HISS": 2.6, "r²SCAN": 2.24}, "no_cross_section": "The curves give none."}, "hole_capture": {"reaction": "Al_Si–F_C(+1) + h⁺ → Al_Si–F_C(+2)", "centre": "repulsive", "energy_released_eV": {"HSE06": 1.6, "DD-r²SCAN": 1.69, "HISS": 2.0, "r²SCAN": 1.13}, "Marcus's_barrier_eV": {"HSE06": 0.41, "DD-r²SCAN": 0.34, "HISS": 0.57, "r²SCAN": 0.11}, "emitted_light_eV": {"HSE06": 0.84, "DD-r²SCAN": 0.81, "HISS": 1.08, "r²SCAN": 0.37}, "its_width_at_0_K_eV": {"HSE06": 0.34, "DD-r²SCAN": 0.35, "HISS": 0.36}, "absorbed_light_that_frees_the_carrier_eV": {"HSE06": 2.05, "DD-r²SCAN": 2.22, "HISS": 2.51, "r²SCAN": 1.6}, "direct_multiphonon_cross_section_at_300_K_cm²": {"HSE06": 2.7e-21, "DD-r²SCAN": 6.4e-21, "HISS": 8.7e-23, "r²SCAN": 1.9e-18}, "its_range_among_the_hybrids_in_decades": 1.9, "in_HSE06": {"coupling_eV_per_u½Å": 0.013, "coupling_taken_at": "Al_Si–F_C(+2)", "Sommerfeld_factor_at_300_K": 0.0028, "coefficient_at_300_K_cm³_per_s": 2.5e-14, "cross_section_cm²": {"150 K": 3.2e-22, "450 K": 1e-20}, "its_activation_energy_near_300_K_eV": 0.08}}, "agreement_between_methods": {"the_level_lies": {"in the gap's upper half": "HSE06 and HISS", "in the gap's lower half": "DD-r²SCAN and r²SCAN"}, "the_electron's_capture_is": {"inverted": "HSE06, DD-r²SCAN, HISS and r²SCAN"}, "the_hole's_capture_is": {"inverted": "HSE06, DD-r²SCAN, HISS and r²SCAN"}, "range_of_λ_among_the_hybrids_as_percent_of_its_mean": 17}, "atoms_in_HSE06": {"orbital_that_takes_the_carrier": "By Löwdin's projections at x = 0.5 and one k-point, which can make like atoms differ, it has 29% on Si2 (mostly p), 18% on Si1 (mostly p) and 6% on Si3 (mostly p), and 9% on the half of the atoms that is furthest from the defect.", "bonds_and_near_distances_that_change_most_Å_from_+2_to_+1": ["Si3–F1 2.534 → 1.764", "Si1–F1 1.872 → 2.491", "F1–Al1 2.055 → 1.952", "Si2–C5 1.808 → 1.847", "Si4–C6 1.932 → 1.895", "Si3–C4 1.808 → 1.841"], "columns": "atom | place at x = 0, in Å from the defect's middle | move to x = 1, in Å | moments at x = 0 and 1, in μB | Bader charges likewise", "nearest_atoms": ["F1 | 0.90 -0.42 -0.28 | -0.40 -0.01 -0.55 | 0.00 0.08 | -0.95 -1.00", "Al1 | -0.90 0.42 0.28 | -0.01 -0.01 -0.04 | 0.00 0.03 | 2.39 2.39", "Si1 | 2.46 0.43 0.30 | 0.07 -0.01 0.05 | 0.00 0.22 | 2.91 2.51", "C1 | -0.76 2.19 -0.45 | -0.01 0.01 0.00 | 0.00 0.00 | -2.91 -2.92", "C2 | -0.76 0.32 2.20 | 0.01 -0.01 -0.03 | 0.00 0.01 | -2.91 -2.91", "C3 | -2.35 -0.61 -0.45 | -0.04 0.00 0.00 | 0.00 0.00 | -2.91 -2.91", "Si2 | 0.76 -2.67 0.34 | 0.03 0.09 0.00 | 0.00 0.20 | 2.79 2.54", "Si3 | 0.76 -0.55 -2.81 | -0.04 0.02 0.23 | 0.00 0.02 | 2.82 2.96", "C4 | 2.32 -1.46 -2.94 | -0.03 0.02 0.02 | 0.00 0.00 | -2.87 -2.86", "C5 | -0.78 -3.22 -0.42 | 0.01 0.01 0.01 | 0.00 0.01 | -2.85 -2.85", "C6 | -0.79 -1.46 -2.94 | -0.01 0.00 -0.03 | 0.00 0.00 | -2.87 -2.87", "Si4 | -0.81 -1.47 -4.87 | 0.01 0.01 0.01 | 0.00 0.00 | 2.85 2.86"]}, "curves_in_HSE06": {"columns": "x | Q in u½Å | the cell's energy in eV above its own minimum, of Al_Si–F_C(+2) | of Al_Si–F_C(+1). Brackets mark a point that the curve leaves out, as one charge's electrons are changing their state there or before it, and a dash one that wasn't obtained.", "points": ["-0.91 | -3.05 | 2.635 | 3.034", "-0.72 | -2.42 | 1.442 | 1.857", "-0.52 | -1.75 | 0.640 | 1.060", "-0.36 | -1.20 | 0.258 | 0.675", "0.00 | 0.00 | 0.000 | 0.363", "0.17 | 0.56 | 0.033 | 0.335", "0.33 | 1.12 | 0.112 | 0.313", "0.50 | 1.68 | 0.212 | 0.260", "0.67 | 2.24 | 0.325 | 0.166", "0.83 | 2.80 | 0.463 | 0.058", "1.00 | 3.36 | 0.670 | 0.000", "1.28 | 4.30 | 1.473 | 0.361", "1.35 | 4.53 | 1.833 | 0.620", "1.48 | 4.98 | 2.852 | 1.451", "1.60 | 5.37 | 4.217 | 2.664"]}, "host_crystal": {"primitive_cell_Å": ["3.0779 0.0000 0.0000", "-1.5390 2.6655 0.0000", "0.0000 0.0000 10.0772"], "supercell_matrix": [[0, 4, 0], [2, -1, -1], [-5, -2, 0]], "nearest_image_Å": 12.3, "means_over_directions_in_r²SCAN": {"optical_permittivity": 6.64, "static_permittivity": 10.0, "mean_longitudinal_optical_phonon_meV": 121}, "masses_of_one_band_and_valley_in_HSE06": {"electron": {"density_of_states": 0.35, "harmonic_mean": 0.34}, "hole": {"density_of_states": 1.6, "harmonic_mean": 0.68}}}, "notes_on_the_results": {"notes_with_values_in_HSE06_unless_they_name_another_method": ["Al_Si–F_C(+1) is never the lowest charge (a negative U), by at least 0.12 eV: +2 and 0 are equal at 1.48 eV from the valence band's edge.", "In HSE06, DD-r²SCAN, HISS and r²SCAN the level stops moving along the line before it reaches the conduction band. An excited state, which an extended curve may follow, or other motions could still take it there, so this doesn't show that electrons are captured slowly.", "In HSE06, DD-r²SCAN, HISS and r²SCAN an atom moves by over 0.6 Å, so one straight vibration describes the change only roughly."]}, "run_times": ["HSE06 relaxation and search for lower electronic states in our DFT code, 3 runs (160 atoms): 23 to 28 s each on one H100.", "HSE06 in our DFT code: both charges' relaxations, the points of both curves, and the searches for lower electronic states (160 atoms): 259 s on one H100.", "HSE06 relaxation of the perfect supercell, and band edges in the primitive cell, in our DFT code (160 atoms): 17 s on one H200.", "HSE06 electron–phonon couplings with the band edges in our DFT code (160 atoms): 133 s on one H100.", "DD-r²SCAN in our DFT code: both charges' relaxations, the points of both curves, and the searches for lower electronic states (160 atoms): 349 s on one H100.", "DD-r²SCAN relaxation of the perfect supercell, and band edges in the primitive cell, in our DFT code (160 atoms): 17 s on one H200.", "HISS in our DFT code: both charges' relaxations, the points of both curves, and the searches for lower electronic states (160 atoms): 321 s on one H100.", "HISS relaxation of the perfect supercell, and band edges in the primitive cell, in our DFT code (160 atoms): 24 s on one H200.", "r²SCAN in our DFT code: both charges' relaxations, the points of both curves, and the searches for lower electronic states (160 atoms): 1,480 s on 32 vCPUs (AMD EPYC 9755).", "r²SCAN relaxation of the perfect supercell, and band edges in the primitive cell, in our DFT code (160 atoms): 28 s on 32 vCPUs (AMD EPYC)."]}